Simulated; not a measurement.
{"formula": "TmAgTe2", "space_group": "P-3m1", "property": "band gap under pressure", "method": {"name": "r²SCAN+rVV10, from cells of slightly less and more volume with the shape and atoms relaxed, at 0 K", "program": "our DFT code", "known_error": "In our tests of r²SCAN on nine mostly stiff crystals without moments, the gap's dE/d ln V was on average 1.0 eV from the measured one and its dE/dP 7 meV per GPa, though a soft crystal's error per GPa can be many times that; none of those tests used our PAW files with 4f in the core."}, "notes": ["With 4f held in the core, the band edges are those of the other electrons, and the real crystal may have a 4f level between them.", "The slopes leave out spin–orbit coupling, which can change them.", "The remaining notes are on the crystal's structure and ground state.", "Tm is calculated as trivalent, with its 4f electrons held in the core, so their moment and levels are left out. Its PAW file is pslibrary's, regenerated with an added f projector that was set by agreement with VASP.", "Tm's empty 4f level may really lie below the conduction band, and narrow the gap.", "r²SCAN+rVV10 puts Cu's and Ag's filled d levels too high, so such a compound's gap is typically 0.6 to 1.1 eV too narrow, and can close.", "With spin–orbit coupling a gap in r²SCAN+rVV10 is usually too narrow, so it needn't be nearer the real one than the gap without.", "The ground state's values with spin–orbit coupling are our DFT code's without it, plus the changes that VASP finds in r²SCAN, since our DFT code can't add it with our PAW files that hold 4f electrons in the core."], "caution": "The crystal's structure or ground state is in some doubt; see the notes after the results.", "structure": {"cell": {"a": 4.289, "c": 6.942}, "sites": [["Ag", "1a", 0, 0, 0], ["Tm", "1b", 0, 0, 0.5], ["Te", "2d", "1/3", "2/3", 0.2472]], "relaxed_in": "r²SCAN+rVV10", "starting_structure": "a calculated one from the Materials Project"}, "values": {"gap_slope_with_pressure_meV_per_GPa": -74.1, "gap_slope_with_log_volume_eV": 4.21, "least_direct_gap_slope_with_log_volume_eV": 3.91, "hydrostatic_bulk_modulus_GPa": 56.8}, "ground_state": {"method": "r²SCAN+rVV10", "program": "our DFT code", "energy_above_hull_meV_per_atom": 5, "band_gap_eV": 0.85, "band_gap_with_spin_orbit_eV": 0.58, "magnetic_order_without_4f_moments": "none"}, "notes_on_the_results": {"notes": ["With 2% less and more volume (steps of 0.02 in ln V), and the shape and atoms relaxed, the pressure changes by +1.19 and −1.08 GPa, which is a bulk modulus of 56.8 GPa. Each 1% of volume changes a by 0.34% and c by 0.33%.", "The r²SCAN+rVV10 gap changes by −85 meV when squeezed and by +83 meV when stretched, so dE/d ln V is 4.21 eV and dE/dP is −74.1 meV per GPa.", "The least direct gap changes by −79 meV when squeezed and by +77 meV when stretched, so its dE/d ln V is 3.91 eV and its dE/dP is −68.7 meV per GPa.", "The remaining notes are on the crystal's structure and ground state.", "The ground state's band edges weren't searched for again with spin–orbit coupling, so its gap with that may be too wide."]}, "run_times": {"this_property": ["Our DFT code, r²SCAN+rVV10 relaxation in a fixed cell, 5 runs (4 atoms, 450 k-points): from 11 s (1 step) to 25 s (3 steps) on 4 vCPUs (AMD EPYC), summing to 82 s.", "Our DFT code, r²SCAN+rVV10 single point with band energies, 3 runs (4 atoms, 243 k-points, bands at 47 k-points): 8 to 9 s each on 4 vCPUs (AMD EPYC), summing to 26 s.", "Together these used 7.2 vCPU-minutes."]}}